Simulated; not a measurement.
{"formula": "Lu2AlSi2", "space_group": "Immm", "property": "electric field gradients and quadrupole couplings", "method": {"name": "r²SCAN", "program": "dft", "known_error": "In our tests on 74 crystals, 83 quadrupole couplings of various elements lay typically 10% from the measured ones, and within 25% four times in five, though small ones can be far off."}, "notes": ["The gradients are for atoms at rest. Vzz is the tensor's principal value of largest size. A coupling is the size of eQVzz/h, for the isotope's tabulated quadrupole moment Q (Stone, IAEA, INDC(NDS)-0833, 2021).", "Spin–orbit coupling is left out, which can move the gradients at and beside Lu. In our tests it moved some heavy elements' by next to nothing, and Bi's in Bi₂Se₃ by over half."], "caution": "Some of these results are doubtful; see the notes after them.", "structure": {"cell": {"a": 3.999, "b": 5.621, "c": 8.394}, "sites": [["Lu", "4i", 0, 0, 0.2895], ["Al", "2b", 0, 0.5, 0.5], ["Si", "4g", 0, 0.2892, 0]], "relaxed_in": "r²SCAN", "starting_structure": "a measured one from the Crystallography Open Database"}, "values": {"sites": {"Lu": {"Vzz_1e21_V_per_m2": -3.88, "asymmetry": 0.19, "isotope": "175Lu", "quadrupole_coupling_size_MHz": 328, "highest_NQR_line_MHz": 69.9}, "Al": {"Vzz_1e21_V_per_m2": -1.6, "asymmetry": 0.59, "Vzz_axis": "along c", "isotope": "27Al", "quadrupole_coupling_size_MHz": 5.66, "highest_NQR_line_MHz": 1.6}, "Si": {"Vzz_1e21_V_per_m2": 3.17, "asymmetry": 0.78}}}, "ground_state": {"method": "r²SCAN", "program": "dft", "energy_above_hull_meV_per_atom": 0, "magnetic_order": "none"}, "notes_on_the_results": {"notes": ["By Löwdin's projections, Al's p orbital along the axis of Vzz holds 0.91 electrons, and the two across it 0.66 each on average. These counts move charge from anions to cations, so they compare only between sites with like neighbours, and to about 0.03 electron. In our tests such counts followed large changes of a gradient, but not always those of about 10%.", "At Lu and Si, a coarser mesh of k-points may change the gradient by up to a quarter, or by 0.04 × 10²¹ V/m² where it is small."]}, "run_times": {"this_property": ["r²SCAN single point with electric field gradients (5 atoms, 4,608 k-points): 12 s on 16 vCPUs (AMD EPYC).", "r²SCAN single point with electric field gradients (5 atoms, 2,048 k-points): 14 s on 4 vCPUs (AMD EPYC).", "r²SCAN single point (5 atoms, 1,080 k-points): 23 s on 4 vCPUs (AMD EPYC).", "Together these used 5.7 vCPU-minutes."]}}